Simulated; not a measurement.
{"formula": "CaTiSiO5", "space_group": "C2/c", "property": "Bader charges", "method": {"name": "r²SCAN, with Bader's analysis of the density", "program": "our DFT code", "known_error": "In our tests on over 100 crystals, our DFT code's and VASP's mean charges of an element differed by 0.01 e in the median, and by about 0.3 e at most, in perchlorates, where our DFT code's match a calculation with all the electrons."}, "notes": ["Sites are numbered by element in the order of the structure's list, and are given only where an element's atoms differ by 0.05 e or more.", "A Bader charge is not an oxidation state: in a salt it's usually smaller, and in an alloy it also counts how the atoms share the space.", "Our own script averages the atoms' charges, and gives any maximum of the density on a bond between two like atoms of a non-metal or metalloid to those atoms.", "The remaining notes are on the crystal's structure and ground state.", "A measured crystal that otherwise matches it is reported with a distortion to a lower symmetry, which the calculated one lacks.", "In a wide-gap oxide of Ti, V, Nb, Ta, Mo or W, the gap in r²SCAN is typically 0 to 15% below the measured edge of absorption, by our tests."], "values": {"mean_charges_e": {"Ca": 1.64, "Ti": 2.4, "Si": 3.31, "O": -1.47}, "charges_of_unlike_sites_e": {"O1": -1.2, "O2": -1.55, "O3": -1.53}, "mean_basin_volumes_Å3": {"Ca": 11.9, "Ti": 6.7, "Si": 2.8, "O": 14.1}}, "structure": {"cell": {"a": 6.574, "b": 8.698, "c": 7.038, "beta": 113.81}, "sites": [["Ca", "4e", 0, 0.3296, 0.25], ["Ti", "4a", 0, 0, 0], ["Si", "4e", 0, 0.681, 0.25], ["O", "4e", 0, 0.0702, 0.25], ["O", "8f", 0.1013, 0.2125, 0.6169], ["O", "8f", 0.1853, 0.4352, 0.9102]], "relaxed_in": "r²SCAN", "starting_structure": "a measured one from the Crystallography Open Database"}, "ground_state": {"method": "r²SCAN", "program": "our DFT code", "energy_above_hull_meV_per_atom": 0, "magnetic_order": "none"}, "notes_on_the_results": {"notes": ["The remaining notes are on the crystal's structure and ground state.", "The crystal's relaxation began in space group P2_1/c with 32 atoms in the primitive cell, and ended within 0.03 Å of the higher symmetry of space group C2/c."]}, "run_times": {"this_property": ["Our DFT code, r²SCAN single point with Bader charges (16 atoms, 245 k-points): 8 s on 16 vCPUs (AMD EPYC)."]}}